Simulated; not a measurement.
{"formula": "Na2Tm2US6", "space_group": "C2/m", "property": "orbital make-up of the electronic states", "method": {"name": "r²SCAN, with Löwdin's projections of the states", "program": "our DFT code", "known_error": "In our tests on 61 crystals, our DFT code and VASP agreed within 0.05 eV on a centre and 1 point on a share nine times in ten, but another choice of orbitals often changes a share by 10 to 60% of itself, and typically moves a centre by 0.1 eV, or by 0.3 for an early metal's d and 0.7 for a metal's p."}, "notes": ["Our DFT code projects the states on free atoms' orbitals, made orthogonal by Löwdin's method, and our own script averages over energy, so counts and shares are approximate.", "A shell's centre is the mean energy of the middle 80% of its filled states, over all its element's atoms, and its marks are the means around their 10% and 90% points. Its count includes its share of the bonds, so a formally empty shell has one too.", "In reality the 5f states of U are much changed by spin–orbit coupling and by correlation, which are left out, so their figures are only a rough guide.", "The shares of the highest filled and the lowest empty state are means over any states that are degenerate with them. Those within 0.3 eV can differ, since a flatter band nearby can outweigh that state.", "The rest of the states lies in shells that aren't named, such as most elements' outer s, or in no orbital, as between the atoms. Most metals' empty p shells aren't projected on, so their neighbours' counts and shares take in part of that weight.", "The d shells of Tm and U are wide enough to take in part of the neighbours' states, so their weight in the filled states can be too high.", "The remaining notes are on the crystal's structure and ground state.", "Tm is calculated as trivalent, with its 4f electrons held in the core, so their moment and levels are left out. Its PAW file is pslibrary's, regenerated with an added f projector that was set by agreement with VASP.", "A partly filled 5f shell has several states in r²SCAN, and a calculation can end in one that is up to 0.1 eV per atom above the lowest, with another gap and another ranking of the magnetic orders.", "The ground state's moments on uranium are the spins alone, without the orbital moments that spin–orbit coupling brings. The real moments on uranium, and their order, may be quite different, or they may vanish.", "r²SCAN puts the filled 5f levels of uranium too high and the empty ones too low, so the real gap may be much wider than r²SCAN's.", "r²SCAN can choose the wrong magnetic order, or give one to a crystal that really has none."], "caution": "The crystal's structure or ground state is in some doubt; see the notes after the results.", "values": {"filled_shells": {"Tm 5d": {"electrons_per_atom": 1.8, "centre_eV": null, "lower_mark_eV": null, "upper_mark_eV": -2.2}, "U 6d": {"electrons_per_atom": 2.3, "centre_eV": null, "lower_mark_eV": null, "upper_mark_eV": -2.5}, "U 5f": {"electrons_per_atom": 2.9, "centre_eV": -0.7, "lower_mark_eV": -2.5, "upper_mark_eV": 0.0}, "S 3p": {"electrons_per_atom": 4.7, "centre_eV": -2.74, "lower_mark_eV": -4.0, "upper_mark_eV": -1.7}}, "shares_within_0.3_eV_of_the_valence_band_top_percent": {"U 5f": 88, "S 3p": 8, "Tm 5d": 2, "the rest": 1}, "shares_within_0.3_eV_of_the_conduction_band_bottom_percent": {"U 5f": 78, "S 3p": 11, "Tm 5d": 7, "the rest": 3}, "shares_of_the_highest_filled_state_percent": {"U 5f": 86, "S 3p": 12, "Tm 5d": 1, "the rest": 1}, "shares_of_the_lowest_empty_state_percent": {"U 5f": 79, "Tm 5d": 11, "S 3p": 7, "the rest": 3}}, "structure": {"cell": {"a": 6.829, "b": 11.879, "c": 7.018, "beta": 108.89}, "sites": [["Na", "4g", 0, 0.1685, 0], ["Tm", "4h", 0, 0.3337, 0.5], ["U", "2c", 0, 0, 0.5], ["S", "4i", 0.2579, 0, 0.2797], ["S", "8j", 0.2383, 0.1695, 0.7205]], "relaxed_in": "r²SCAN", "starting_structure": "a calculated one from the Alexandria database"}, "ground_state": {"method": "r²SCAN", "program": "our DFT code", "energy_above_hull_meV_per_atom": 25, "magnetic_order_without_4f_moments": "antiferromagnetic", "kind_of_order_is_decided_in_this_method": false}, "notes_on_the_results": {"notes": ["Part of Tm 5d lies far down, among the s bands, which pull its lower mark down to −12.4 eV, and can pull its centre too, which comes out at −4.20 eV, so neither is given as a value.", "Part of U 6d lies far down, among the s bands, which pull its lower mark down to −12.6 eV, and can pull its centre too, which comes out at −4.89 eV, so neither is given as a value.", "Energies are from the valence-band top, and states are counted down to −12 eV, or −17 for Tm 5d, U 6d and S 3p. A shell may have gaps between its marks, so its centre is a mean and needn't be a level. Weight in a distant band can pull a mark far out, and the centre too.", "The remaining notes are on the crystal's structure and ground state.", "The magnetic order is undecided, since the lowest states are too close to rank with confidence.", "The gap depends on the order: in r²SCAN and on the same k-points, another state, with a net moment of 2.0 μB per formula unit, has a gap that is 0.11 eV narrower.", "In its magnetic order, a distortion strains the crystal by up to 0.3%, which is averaged out in the structure that is given."]}, "run_times": {"this_property": ["Our DFT code, r²SCAN single point with density of states (22 atoms, 75 k-points, 405-point k-mesh for the density of states, spin-polarised): 14 min on 16 vCPUs (AMD EPYC)."]}}